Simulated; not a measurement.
{"formula": "CaAg2Zn", "space_group": "Cmcm", "property": "relaxed structure and formation energy", "method": {"name": "r²SCAN", "program": "dft", "known_error": "On alloys and other crystals with few anions or none in our tests, it missed measured formation enthalpies by 0.05 eV per atom and volumes by 1.5% on average. Its competing phases and elements may have used any of our builds. Put on one zero, their energies agreed within 0.13 meV per atom in nine of ten, but about one magnetic run in fifty ended in another state."}, "notes": ["A learned potential took the relaxation's first steps, and DFT finished it. No distortion of lower symmetry was looked for, except any that an order of spins or orbitals brings, so the crystal may be unstable against one.", "The hull is built from a list of measured and predicted phases of these elements, in the same method. Most of those were relaxed by a learned potential and then loosely by DFT, which in a few left the potential's cell as it was.", "In our tests the cohesive energies of 22 transition metals missed by 0.4 eV per atom on average, and a compound carries its elements' errors in proportion.", "The states at the Fermi level are averaged over about 0.1 eV.", "A label such as Ag1 counts that element's sites, in the structure's order.", "The formation energy is relative to fcc Ca, fcc Ag and hcp Zn."], "values": {"formation_energy_eV_per_atom": -0.216, "energy_above_hull_meV_per_atom": 43, "cohesive_energy_eV_per_atom": 2.54, "band_gap_eV": 0.0, "states_at_fermi_level_per_eV_per_atom": 0.38, "unenhanced_sommerfeld_coefficient_mJ_per_K2_per_mol_of_atoms": 0.89, "density_g_per_cm3": 6.21, "volume_Å3_per_atom": 21.46, "magnetic_order": "none", "dimensions_of_bonding": 3, "is_polar": false, "nearest_neighbours_Å": {"Ag–Zn": 2.55, "Ca–Ag": 3.22}, "neighbours": {"Ca": "8 Ag (4 at 3.22, 2 at 3.38 and 2 at 3.39 Å) and 4 Zn at 3.25 Å", "Ag1": "1 Zn at 2.55 Å, 2 Ag at 2.71 Å and 6 Ca (4 at 3.22 and 2 at 3.39 Å)", "Ag2": "4 Zn (2 at 2.62 and 2 at 2.65 Å), 4 Ag at 2.99 Å and 2 Ca at 3.38 Å", "Zn": "5 Ag (1 at 2.55, 2 at 2.62 and 2 at 2.65 Å) and 4 Ca at 3.25 Å"}, "shortest_distances_of_other_pairs_Å": {"Ca–Ca": 3.92, "Zn–Zn": 3.92}, "lowest_mixture_of_other_formulas": [{"formula": "CaAg2", "space_group": "Imma", "share_of_atoms": 0.5, "formation_energy_eV_per_atom": -0.28, "structure_is_from": "the Materials Project"}, {"formula": "CaAg2Zn3", "space_group": "P6/mmm", "share_of_atoms": 0.5, "formation_energy_eV_per_atom": -0.238, "structure_is_from": "Alexandria"}], "energy_above_that_mixture_meV_per_atom": 43}, "structure": {"cell": {"a": 3.922, "b": 19.609, "c": 4.465}, "sites": [["Ca", "4c", 0, 0.1018, 0.25], ["Ag", "4c", 0, 0.461, 0.25], ["Ag", "4c", 0, 0.742, 0.25], ["Zn", "4c", 0, 0.3308, 0.25]], "relaxed_in": "r²SCAN", "before_relaxation": {"source": "a calculated one from the Alexandria database", "space_group": "Cmcm", "cell": {"a": 3.829, "b": 20.2, "c": 4.539}, "sites": [["Ca", "4c", 0, 0.1012, 0.25], ["Ag", "4c", 0, 0.4611, 0.25], ["Ag", "4c", 0, 0.7393, 0.25], ["Zn", "4c", 0, 0.3325, 0.25]]}}, "notes_on_the_results": {"notes": ["Another structure of this formula, one built by analogy with a form of CaAg₂Al, in space group Pnma, lies 42 meV per atom below the crystal. That structure has a formation energy of −0.258 eV per atom and 20.4 Å³ per atom, and is listed with 16 atoms in its primitive cell. On its own mesh of k-points, that structure's gap is zero in r²SCAN.", "No lower state came from starting with parallel spins."]}, "run_times": {"relaxation_and_ground_state": ["The learned potential PET-MAD, first guess at the structure, which DFT may not use (8 atoms): 10 s on 4 vCPUs (AMD EPYC).", "r²SCAN single point, 5 runs (8 atoms): from 6 s (216 k-points, light settings) to 28 s (560 k-points) on 4 vCPUs (Intel Xeon), summing to 78 s.", "r²SCAN relaxation, 2 runs (8 atoms, 6 steps): 15 s (280 k-points) and 45 s (560 k-points) on 16 vCPUs (Intel Xeon).", "r²SCAN single point with band energies (8 atoms, 240 k-points, bands at 236 k-points): 21 s on 16 vCPUs (Intel Xeon).", "Together these used 27 vCPU-minutes."]}}